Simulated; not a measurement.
{"material": "amorphous Si₂Ta₂O₉ on monolayer MoS₂", "family": "amorphous insulators on monolayer channels", "design": {"channel": "MoS2", "host": "Si", "guest": "Ta", "share": 0.5, "nitrogen": 0}, "what": "one cell of amorphous Si₂Ta₂O₉", "formula": "Ta16O72Si16", "method": "Quenched from the melt with the learned potential PET-MAD, which also gave the vibrations, and relaxed with its cell in r²SCAN (our DFT code). The gap with vibrations is from one snapshot, so its difference from the gap at rest is noisy. A gap is at Γ. It passes over one filled level for every 20 anions, and up to as many empty ones that are spread over fewer than ten atoms. The optical permittivity is from r²SCAN in VASP.", "check_against_measurements": {"summary": "This method failed its check, against 20 barriers for holes by photoemission on MoS₂ and WS₂ of one or more layers. A change of insulator was 1.31 eV off (root mean square), where 0.5 was allowed and predicting no change gives 1.28. The values were 1.0 eV off, and the worst, one each of TiO₂ and ZnO, 2.5 eV. Three changes of channel on silica were 0.95 eV off, against 0.57. Six conduction edges by internal photoemission were from 0.4 eV too low to 1.4 eV too high. These figures are from before hydrogen was tethered to the anions in the melt. The channel's gap, which the barrier for electrons subtracts, is unchecked, as are the density, the permittivity and the bonds.", "properties": {}}, "caveats": ["By our own rule, a cell is partly crystallised if its cations' strongest Bragg peak is over half a perfect crystal's. Glassy ones have 0.15 to 0.4 of it, and some lie between.", "The hybrid's gaps of these glasses can miss those of real films by about 2 eV either way. Silica's is 9.9 eV against a measured 8.9 (Afanas'ev and Stesmans, 2000)."], "quench_ps": 13.8, "partly_crystallised": false, "density_g_cm3": 4.736, "optical_permittivity_zz": 3.028, "gap_ev": {"r2scan": 4.08, "hse06": 5.198, "dielectric_dependent_pbe0": 6.752, "dielectric_dependent_pbe0_with_vibrations": 6.386}, "cations": {"Si": {"anions_around": 4.062, "median_bond_angstrom": 1.62}, "Ta": {"anions_around": 5.438, "median_bond_angstrom": 1.939}}, "largest_force_left_ev_angstrom": 0.018, "structure_from_learned_potential": {"lattice_angstrom": [[11.59, 0.0, 0.0], [0.0, 11.59, 0.0], [0.0, 0.0, 11.59]], "sites_fractional": [["O", 0.3712, 0.0682, 0.3828], ["Si", 0.4243, 0.4057, 0.1785], ["Ta", 0.4829, 0.063, 0.2534], ["O", 0.9763, 0.4734, 0.2153], ["Si", 0.4645, 0.6699, 0.8707], ["O", 0.2402, 0.6388, 0.9948], ["O", 0.8052, 0.17, 0.7984], ["Si", 0.5088, 0.4167, 0.9136], ["O", 0.1145, 0.4089, 0.6147], ["O", 0.6447, 0.4151, 0.8782], ["Ta", 0.0653, 0.2931, 0.5041], ["O", 0.3254, 0.183, 0.676], ["O", 0.6378, 0.7285, 0.179], ["O", 0.2957, 0.353, 0.1874], ["O", 0.1673, 0.0141, 0.5585], ["Ta", 0.7408, 0.1733, 0.1206], ["O", 0.1845, 0.1628, 0.9516], ["O", 0.353, 0.0867, 0.1407], ["Ta", 0.7259, 0.4191, 0.5654], ["O", 0.9029, 0.4024, 0.4799], ["O", 0.1019, 0.3945, 0.3687], ["Si", 0.8303, 0.0578, 0.8848], ["O", 0.1844, 0.5073, 0.8129], ["O", 0.7222, 0.9423, 0.1875], ["O", 0.2117, 0.2246, 0.4901], ["O", 0.9069, 0.1426, 0.1369], ["O", 0.1922, 0.5567, 0.2268], ["O", 0.4418, 0.5325, 0.8695], ["O", 0.953, 0.2969, 0.9304], ["O", 0.8295, 0.7183, 0.8763], ["Ta", 0.7044, 0.8115, 0.8306], ["Ta", 0.0335, 0.1844, 0.011], ["Ta", 0.4128, 0.9125, 0.7669], ["O", 0.6579, 0.4145, 0.4166], ["O", 0.1781, 0.8061, 0.4935], ["O", 0.7407, 0.0742, 0.9877], ["O", 0.762, 0.8574, 0.4032], ["Ta", 0.7992, 0.9103, 0.5569], ["O", 0.595, 0.6865, 0.8309], ["Si", 0.815, 0.8843, 0.2776], ["O", 0.5955, 0.1048, 0.3697], ["O", 0.0862, 0.2453, 0.1682], ["O", 0.4386, 0.7282, 0.9969], ["O", 0.7472, 0.805, 0.6638], ["O", 0.903, 0.9896, 0.2936], ["Ta", 0.4384, 0.3045, 0.6771], ["Si", 0.311, 0.7426, 0.055], ["O", 0.0294, 0.6261, 0.9351], ["O", 0.9641, 0.0635, 0.9249], ["Ta", 0.2571, 0.0316, 0.0281], ["Si", 0.6249, 0.859, 0.1253], ["O", 0.1312, 0.4416, 0.0273], ["Ta", 0.7658, 0.6288, 0.1982], ["Ta", 0.028, 0.0852, 0.262], ["O", 0.6473, 0.8531, 0.9894], ["Si", 0.1469, 0.551, 0.9404], ["O", 0.5141, 0.3354, 0.2595], ["O", 0.7269, 0.2058, 0.5519], ["Ta", 0.7985, 0.3508, 0.867], ["O", 0.0648, 0.6211, 0.4383], ["O", 0.4759, 0.401, 0.0477], ["O", 0.8528, 0.0459, 0.6285], ["O", 0.3468, 0.0051, 0.8829], ["O", 0.1152, 0.9758, 0.3498], ["Ta", 0.3082, 0.0947, 0.5359], ["Si", 0.3103, 0.6168, 0.2674], ["O", 0.5795, 0.1386, 0.1462], ["O", 0.8653, 0.495, 0.8591], ["Si", 0.8357, 0.185, 0.6508], ["O", 0.9663, 0.8896, 0.5152], ["O", 0.5089, 0.9151, 0.1899], ["Ta", 0.1347, 0.4061, 0.1902], ["Si", 0.6468, 0.3779, 0.2847], ["O", 0.4184, 0.5363, 0.2305], ["Si", 0.2093, 0.4893, 0.6763], ["Si", 0.0977, 0.9197, 0.48], ["Si", 0.8922, 0.6105, 0.9326], ["O", 0.0062, 0.1872, 0.3815], ["O", 0.3841, 0.7513, 0.7841], ["O", 0.7415, 0.5619, 0.6023], ["O", 0.3807, 0.9615, 0.6195], ["Si", 0.618, 0.1209, 0.5084], ["O", 0.3347, 0.4261, 0.6549], ["O", 0.6523, 0.9942, 0.5523], ["Ta", 0.9648, 0.5106, 0.374], ["O", 0.4979, 0.1767, 0.5606], ["O", 0.1117, 0.0364, 0.1144], ["O", 0.2976, 0.6386, 0.4042], ["O", 0.3217, 0.7344, 0.1936], ["Si", 0.1883, 0.6691, 0.4873], ["O", 0.7359, 0.2755, 0.2535], ["O", 0.8072, 0.9391, 0.826], ["O", 0.8265, 0.5914, 0.348], ["O", 0.4564, 0.3085, 0.838], ["O", 0.5766, 0.3801, 0.6366], ["O", 0.9677, 0.2215, 0.6137], ["O", 0.2532, 0.8669, 0.0316], ["O", 0.8346, 0.5916, 0.0582], ["O", 0.2125, 0.6138, 0.6129], ["O", 0.8619, 0.7692, 0.2163], ["O", 0.807, 0.3365, 0.697], ["O", 0.7501, 0.2956, 0.0204], ["O", 0.6744, 0.4911, 0.2062], ["O", 0.5669, 0.9186, 0.7813]]}, "structure_after_r2scan": {"lattice_angstrom": [[11.457, 0.267, 0.32], [0.267, 12.024, -0.215], [0.32, -0.215, 11.464]], "sites_fractional": [["O", 0.3732, 0.0657, 0.3863], ["Si", 0.4187, 0.4217, 0.1748], ["Ta", 0.491, 0.0501, 0.258], ["O", 0.9581, 0.5057, 0.23], ["Si", 0.4704, 0.673, 0.8643], ["O", 0.2313, 0.6517, 0.9817], ["O", 0.8069, 0.1659, 0.7987], ["Si", 0.5024, 0.4208, 0.9049], ["O", 0.1077, 0.4135, 0.609], ["O", 0.6415, 0.4013, 0.8749], ["Ta", 0.063, 0.2975, 0.4974], ["O", 0.3134, 0.1856, 0.6804], ["O", 0.6654, 0.7183, 0.1801], ["O", 0.2893, 0.3705, 0.1893], ["O", 0.164, 0.0143, 0.5646], ["Ta", 0.7406, 0.1786, 0.1258], ["O", 0.1878, 0.15, 0.9524], ["O", 0.3638, 0.0692, 0.1405], ["Ta", 0.721, 0.4161, 0.571], ["O", 0.8945, 0.4083, 0.4897], ["O", 0.0886, 0.4004, 0.3629], ["Si", 0.8325, 0.0552, 0.8824], ["O", 0.2051, 0.4962, 0.8062], ["O", 0.739, 0.9206, 0.1871], ["O", 0.2072, 0.2205, 0.4895], ["O", 0.9066, 0.1397, 0.1459], ["O", 0.1742, 0.5707, 0.2282], ["O", 0.4511, 0.5404, 0.8625], ["O", 0.9571, 0.2877, 0.9217], ["O", 0.8334, 0.7063, 0.861], ["Ta", 0.7123, 0.8085, 0.8296], ["Ta", 0.0316, 0.183, 0.011], ["Ta", 0.4202, 0.9046, 0.7584], ["O", 0.6508, 0.4264, 0.4245], ["O", 0.1798, 0.8054, 0.512], ["O", 0.7413, 0.0763, 0.9931], ["O", 0.7604, 0.8542, 0.4113], ["Ta", 0.801, 0.9111, 0.5611], ["O", 0.6039, 0.6905, 0.8278], ["Si", 0.8233, 0.8719, 0.2847], ["O", 0.6052, 0.0862, 0.3716], ["O", 0.0697, 0.2821, 0.14], ["O", 0.4327, 0.7306, 0.9933], ["O", 0.7585, 0.8013, 0.6599], ["O", 0.8962, 0.9826, 0.3074], ["Ta", 0.4306, 0.3011, 0.6718], ["Si", 0.2987, 0.7484, 0.0483], ["O", 0.0318, 0.6187, 0.8982], ["O", 0.9649, 0.0627, 0.9235], ["Ta", 0.2654, 0.0279, 0.0285], ["Si", 0.6417, 0.8425, 0.1313], ["O", 0.1315, 0.4637, 0.0244], ["Ta", 0.7965, 0.6192, 0.208], ["Ta", 0.0218, 0.0683, 0.2714], ["O", 0.6543, 0.8457, 0.9924], ["Si", 0.1525, 0.5564, 0.9279], ["O", 0.5129, 0.366, 0.2574], ["O", 0.7272, 0.1986, 0.5466], ["Ta", 0.8004, 0.3426, 0.8671], ["O", 0.0569, 0.6287, 0.4584], ["O", 0.469, 0.4073, 0.0409], ["O", 0.8583, 0.0469, 0.6228], ["O", 0.3579, 0.9978, 0.882], ["O", 0.1149, 0.9667, 0.3563], ["Ta", 0.3036, 0.0926, 0.5446], ["Si", 0.2922, 0.6285, 0.2595], ["O", 0.5793, 0.1389, 0.159], ["O", 0.8616, 0.4828, 0.8581], ["Si", 0.8343, 0.1811, 0.6457], ["O", 0.9691, 0.8844, 0.5178], ["O", 0.5221, 0.903, 0.1989], ["Ta", 0.1273, 0.4224, 0.1847], ["Si", 0.6463, 0.3939, 0.2886], ["O", 0.4059, 0.5527, 0.2123], ["Si", 0.2092, 0.4848, 0.6648], ["Si", 0.1015, 0.9172, 0.4889], ["Si", 0.895, 0.6011, 0.9168], ["O", 0.0134, 0.1912, 0.3685], ["O", 0.3921, 0.7508, 0.7766], ["O", 0.723, 0.549, 0.6298], ["O", 0.3846, 0.9646, 0.6172], ["Si", 0.6214, 0.1154, 0.5099], ["O", 0.3327, 0.4166, 0.6242], ["O", 0.6523, 0.9984, 0.5669], ["Ta", 0.9554, 0.5245, 0.3972], ["O", 0.4947, 0.1737, 0.5589], ["O", 0.1163, 0.0509, 0.1271], ["O", 0.2891, 0.6438, 0.3996], ["O", 0.2966, 0.7425, 0.189], ["Si", 0.1829, 0.6719, 0.4968], ["O", 0.7278, 0.2819, 0.2589], ["O", 0.8094, 0.9374, 0.8248], ["O", 0.8163, 0.6044, 0.3786], ["O", 0.4375, 0.3222, 0.834], ["O", 0.5719, 0.367, 0.6402], ["O", 0.9669, 0.2193, 0.6006], ["O", 0.2433, 0.8719, 0.0262], ["O", 0.8532, 0.5965, 0.0519], ["O", 0.2113, 0.6091, 0.6149], ["O", 0.8861, 0.7571, 0.2329], ["O", 0.8008, 0.3246, 0.6953], ["O", 0.7489, 0.2931, 0.0238], ["O", 0.6964, 0.4951, 0.2135], ["O", 0.5732, 0.9092, 0.7781]]}, "run_times": ["r²SCAN and HSE06 on the channel in our DFT code, 2 runs (3 to 12 atoms): 8 to 30 s each on 16 vCPUs (AMD EPYC, Intel Xeon).", "melt, quench and vibrations of the glass with PET-MAD, 6 runs (104 atoms): 1,718 to 2,191 s each on 4 vCPUs (AMD EPYC).", "r²SCAN relaxation of the glass in our DFT code, 6 runs (104 atoms): 182 to 539 s each on 16 vCPUs (AMD EPYC, Intel Xeon).", "levels of the glass in our DFT code, once with HSE06 and twice with dielectric-dependent PBE0, 6 runs (104 atoms): 229 to 577 s each on 16 vCPUs (AMD EPYC, Intel Xeon).", "melt and quench of the film with PET-MAD, 16 runs (129 atoms): 818 to 2,150 s each on 4 vCPUs (AMD EPYC, Intel Xeon).", "relaxation of the sheet on the film with PET-MAD and D3, 16 runs (165 atoms): 249 to 779 s each on 4 vCPUs (AMD EPYC, Intel Xeon).", "r²SCAN+rVV10 relaxation of the stack in our DFT code, 16 runs (165 atoms): 58 to 163 s each on 16 vCPUs (AMD EPYC, Intel Xeon)."]}